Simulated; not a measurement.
{"formula": "Zr2CrPd", "space_group": "P4/mmm", "property": "magnetic ground state among collinear orders", "method": {"name": "r²SCAN", "program": "dft", "known_error": "On metals of V to Ni other than oxides and halides in our tests, it told rightly whether a magnet has a net moment or is an antiferromagnet in 82 of 96, made strong magnets' net moments 14% too large on average, and gave moments to 13 of 22 that have no magnetic order. Its competing phases and elements may have used any of our builds. Put on one zero, their energies agreed within 0.13 meV per atom in nine of ten, but about one magnetic run in fifty ended in another state."}, "notes": ["The moments are spins alone, and a site's is that within a sphere whose radius is about 0.4 of its atom's shortest bond.", "Moments that are too large can reverse the polarisation's sign, as they do in iron.", "r²SCAN puts the magnetic metals Cr, Fe and Co too low in energy beside many of their compounds, so one that has been made can seem unstable, most of all where that element is among its competing phases.", "In our tests r²SCAN made most magnetic metals' net moments too large, a few by over half. A weak moment can be several times too large, and even a large one may not be real."], "caution": "Some of these results are doubtful; see the notes after them.", "structure": {"cell": {"a": 3.232, "c": 6.952}, "sites": [["Zr", "2g", 0, 0, 0.2431], ["Cr", "1c", 0.5, 0.5, 0], ["Pd", "1d", 0.5, 0.5, 0.5]], "relaxed_in": "r²SCAN", "starting_structure": "a calculated one from the Alexandria database"}, "values": {"magnetic_order": "ferromagnetic", "kind_of_order_is_decided_in_this_method": true, "net_moment_μB_per_formula_unit": 1.26, "magnetisation_T": 0.2, "site_moments_μB": {"Zr": -0.35, "Cr": 2.31}, "spin_polarisation_at_fermi_level_percent": -13, "list_of_orders": [{"order": "parallel spins", "energy_meV_per_magnetic_atom": 0}, {"order": "spins opposed in none of the Cr–Cr pairs at 3.23 Å, none at 4.56 Å and half at 6.98 Å", "energy_meV_per_magnetic_atom": 9.5}, {"order": "spins opposed in none of the Cr–Cr pairs at 3.23 Å, none at 4.56 Å and all at 6.98 Å", "energy_meV_per_magnetic_atom": 21}, {"order": "spins opposed in half of the Cr–Cr pairs at 3.23 Å, half at 4.56 Å and none at 6.98 Å", "energy_meV_per_magnetic_atom": 142}, {"order": "spins opposed in all of the Cr–Cr pairs at 3.23 Å, none at 4.56 Å and none at 6.98 Å", "energy_meV_per_magnetic_atom": 222}]}, "ground_state": {"method": "r²SCAN", "program": "dft", "energy_above_hull_meV_per_atom": 118}, "notes_on_the_results": {"notes": ["By their coarse meshes of k-points, the list's energies can be several meV off.", "The polarisation is averaged over about 0.1 eV, and is negative since it favours the minority spin.", "The opposed moments on Zr are too small to count in the order's name, and over 0.5 μB they would make it ferrimagnetic.", "This is the lowest state found from ten collinear starts. The list's distances and energies, per Cr, are from rougher runs with fewer k-points, on the structure relaxed from parallel spins. With the full k-points, and relaxed only where that promised a gain, the best other state lies 12.3 meV per Cr higher. The list leaves out further states, from +180 up."]}}